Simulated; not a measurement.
{"material": "amorphous SiO₂/largely crystalline HfO₂ with an oxide layer of 50% Ba and 50% Mg", "family": "dipole layers between amorphous silica and largely crystalline hafnia", "design": {"dopant": "Ba", "codopant": "Mg", "share": 50}, "added_cations_1e14_per_cm2": {"Ba": 3.63, "Mg": 3.63}, "method": "Learned potentials made this structure. NEP89 quenched the two films, and PET-MAD relaxed them, and then, with every mass set to 25 u, melted the middle of the stack at 5000 K, held it at 3200 K for 4.5 ps, cooled it to 1400 K in 9 ps and then to 100 K, and relaxed it. r²SCAN at 500 eV (PAW, Γ point, dipole correction) then relaxed it for up to 12 steps, towards 0.12 eV/Å. Atoms tagged 0 stayed where the potentials put them, and those tagged 2 moved as one body. The undoped stacks' and crystalline oxides' values were calculated beforehand in the DFT code, with the same PAW files. A threshold shift is the vacuum step of a blank, which is the same stack with a layer of HfO₂, less this stack's.", "check_against_measurements": "This method missed its check: for six elements, differences between mean shifts were 0.32 V off, where 0.25 was allowed and predicting no change gives 0.44. That supports a large change's direction, and not its size. The other quantities are unchecked. No measured shift was compared for Ba.", "limits": "There is no silicon channel, gate metal or fixed charge, and the layer was put at the interface by hand. The potentials have no explicit long-range electrostatics. PET-MAD's energies favour large dipoles more than r²SCAN's do, so it probably exaggerates differences between layers. The slab's free faces can set its gap. The melt's height is fixed by an assumed volume for each oxide, which the added thickness mostly repeats.", "note": "This is one small glass. Its step scatters from glass to glass by 0.6 to 1.2 V, depending on the layer, so only the mean of many is a prediction. A state's shares are as the DFT code divides it among the atoms, and another division would give other shares.", "zero_of_the_shifts": "The blank only adds HfO₂ to HfO₂, which should shift nothing, yet its vacuum step lies 0.26 ± 0.05 V from that of the stack with no layer, for an unknown cause. So the zero of these shifts is unsure by about that much, and those from the blank were mostly more negative than the measured ones.", "threshold_shift_of_all_cells_V": {"mean": -0.983, "standard_error": 0.074, "cells": 128, "mean_from_the_stack_with_no_layer": -0.718}, "r2SCAN": {"vacuum_step_hafnia_less_silica_eV": 0.412, "slab_gap_eV": 3.498, "highest_filled_state_shares": {"O": 0.96, "Si": 0.0, "Hf": 0.04, "Mg": 0.0, "Ba": 0.0}, "lowest_empty_state_shares": {"O": 0.58, "Si": 0.08, "Hf": 0.11, "Mg": 0.02, "Ba": 0.21}, "threshold_shift_V": -2.005, "largest_force_left_eV_per_angstrom": 0.08, "dopants": {"Ba": {"effective_coordination_number": 6.45, "oxygen_bond_angstrom": 2.742, "share_of_its_oxygens_on_Si": 0.48, "share_of_its_oxygens_on_Hf": 0.57}, "Mg": {"effective_coordination_number": 4.48, "oxygen_bond_angstrom": 2.029, "share_of_its_oxygens_on_Si": 0.47, "share_of_its_oxygens_on_Hf": 0.68}}, "Si_O_Si_bridges": 43, "oxygens_on_one_Si": 10, "O_O_bonds": 0}, "structure_from_the_learned_potentials": {"cell_angstrom": [10.5, 10.5, 29.0], "elements": "O O O Si O O Si O O Si Si Si O O Si Si O Si O Si O Si Si Si O O Si O Si O O O Si Si O O Si O O Si O O Si O O O O O O O O O O Si O Si Si O O Si O O O O O O O O Si O O O O O O O Hf Hf Hf Hf Hf Hf O Hf O Hf O O O O Hf O Hf O O O Hf O O Hf O O O O O O Hf Hf O O O O Hf Hf O O O O O O O O O O Hf O O O O O Hf Hf Hf Hf O Hf O Hf O O O O O Hf O Mg Ba Mg Mg Mg Ba O O Ba O O O Ba O O", "tags": "1001000010000011101111011111001000101000010000101111001100011000011101012112222121111112122211222211221111112121212121112122212122112222121212211111111111111111", "positions_angstrom": [[3.427, 8.35, 15.224], [1.394, 6.51, 7.539], [8.62, 4.161, 5.282], [0.455, 6.902, 11.171], [8.257, 10.079, 8.822], [5.277, 7.773, 5.754], [3.845, 8.242, 6.322], [9.301, 0.424, 6.72], [5.091, 8.38, 10.186], [4.896, 7.31, 9.032], [1.675, 0.043, 8.908], [8.517, 4.153, 8.41], [9.757, 8.275, 7.453], [2.667, 0.768, 7.871], [8.609, 10.014, 10.417], [6.316, 1.324, 11.347], [7.724, 0.506, 11.324], [6.628, 7.547, 6.608], [4.392, 5.876, 9.701], [1.039, 9.972, 11.588], [1.166, 3.954, 12.974], [7.699, 7.983, 12.32], [4.367, 3.67, 6.325], [4.932, 9.13, 11.588], [10.096, 10.359, 10.958], [2.111, 6.182, 13.801], [7.52, 4.96, 11.313], [8.208, 4.015, 12.45], [2.022, 5.938, 6.157], [6.277, 7.185, 8.175], [8.315, 8.5, 10.919], [3.202, 4.806, 6.19], [3.911, 0.792, 6.86], [8.727, 9.536, 7.371], [6.378, 2.058, 9.864], [3.847, 7.892, 7.926], [1.05, 6.646, 15.072], [3.892, 2.138, 5.902], [4.679, 3.568, 7.914], [0.535, 7.675, 8.26], [0.061, 2.708, 6.451], [6.17, 2.064, 12.744], [7.195, 4.681, 5.952], [7.486, 8.92, 6.54], [1.434, 8.998, 8.504], [0.747, 5.16, 5.44], [8.486, 8.309, 13.65], [3.81, 9.864, 6.079], [10.467, 7.104, 9.66], [1.782, 6.264, 16.441], [6.216, 8.694, 12.548], [1.34, 10.455, 13.078], [7.202, 4.192, 7.49], [10.064, 4.243, 6.102], [7.293, 6.424, 12.015], [4.482, 4.53, 10.659], [5.148, 2.332, 8.843], [7.341, 6.294, 5.891], [0.371, 0.977, 8.706], [2.157, 5.141, 12.486], [2.108, 0.009, 10.468], [2.702, 7.331, 5.567], [9.688, 4.899, 7.553], [8.979, 2.593, 8.527], [5.714, 4.137, 5.474], [9.961, 6.155, 12.191], [1.738, 5.894, 11.129], [8.278, 4.834, 9.874], [9.943, 1.676, 7.575], [1.017, 8.32, 11.761], [5.21, 1.019, 7.856], [5.085, 0.223, 11.326], [10.033, 0.81, 23.718], [6.78, 1.381, 15.487], [10.138, 4.605, 20.066], [1.284, 3.204, 21.702], [3.036, 4.621, 22.183], [1.284, 1.958, 23.29], [8.29, 7.203, 23.293], [3.355, 7.749, 17.13], [6.536, 4.622, 22.183], [9.214, 0.362, 18.325], [4.888, 9.039, 17.664], [9.503, 3.168, 16.952], [10.15, 1.261, 16.739], [6.902, 8.563, 17.594], [0.584, 8.153, 14.852], [8.295, 8.452, 21.71], [2.349, 7.046, 18.855], [1.285, 5.731, 21.903], [10.036, 9.867, 22.196], [1.287, 8.453, 21.71], [1.059, 3.037, 19.617], [2.077, 9.393, 17.737], [10.04, 8.499, 23.672], [3.035, 8.501, 23.666], [8.285, 1.956, 23.288], [3.033, 3.253, 23.658], [7.17, 10.449, 18.397], [4.922, 3.478, 19.665], [10.034, 3.252, 23.663], [4.784, 0.483, 21.899], [8.041, 2.27, 17.899], [7.027, 7.222, 16.018], [4.598, 6.133, 16.865], [3.061, 4.191, 19.904], [6.478, 5.37, 16.923], [9.827, 4.553, 13.493], [4.787, 5.735, 21.895], [4.258, 1.17, 16.666], [6.533, 3.252, 23.654], [2.348, 1.91, 18.548], [3.033, 9.869, 22.192], [8.553, 5.844, 19.51], [3.04, 6.058, 23.711], [5.042, 1.517, 19.218], [8.287, 0.479, 21.904], [7.055, 7.002, 18.73], [2.859, 9.827, 20.104], [10.114, 9.75, 19.775], [3.035, 0.813, 23.714], [8.43, 4.934, 17.667], [1.283, 0.481, 21.905], [4.782, 3.209, 21.7], [6.535, 9.87, 22.191], [8.764, 9.163, 16.828], [6.537, 6.059, 23.71], [6.552, 4.598, 20.056], [8.291, 3.203, 21.702], [8.288, 5.732, 21.899], [1.279, 8.595, 19.541], [3.452, 0.307, 18.406], [4.784, 1.958, 23.284], [4.788, 7.205, 23.289], [10.036, 6.057, 23.715], [10.037, 4.618, 22.188], [0.722, 3.978, 17.723], [1.287, 7.204, 23.294], [9.165, 3.218, 14.904], [6.538, 8.501, 23.663], [10.065, 7.066, 19.068], [4.786, 8.457, 21.707], [6.533, 0.812, 23.712], [6.219, 1.589, 17.397], [10.102, 1.848, 19.367], [7.103, 2.954, 14.232], [5.072, 6.609, 14.041], [0.912, 5.867, 18.295], [2.162, 8.699, 13.713], [8.934, 7.663, 15.429], [9.567, 0.168, 14.546], [10.108, 5.833, 15.032], [6.438, 4.563, 15.154], [3.074, 3.635, 16.589], [3.706, 8.742, 12.499], [5.512, 3.601, 17.66], [6.009, 4.474, 11.141], [4.749, 0.249, 14.374], [4.115, 3.043, 10.09], [3.695, 4.74, 12.134]]}, "structure_after_r2SCAN": {"cell_angstrom": [10.5, 10.5, 29.0], "elements": "O O O Si O O Si O O Si Si Si O O Si Si O Si O Si O Si Si Si O O Si O Si O O O Si Si O O Si O O Si O O Si O O O O O O O O O O Si O Si Si O O Si O O O O O O O O Si O O O O O O O Hf Hf Hf Hf Hf Hf O Hf O Hf O O O O Hf O Hf O O O Hf O O Hf O O O O O O Hf Hf O O O O Hf Hf O O O O O O O O O O Hf O O O O O Hf Hf Hf Hf O Hf O Hf O O O O O Hf O Mg Ba Mg Mg Mg Ba O O Ba O O O Ba O O", "tags": "1001000010000011101111011111001000101000010000101111001100011000011101012112222121111112122211222211221111112121212121112122212122112222121212211111111111111111", "positions_angstrom": [[3.625, 8.304, 15.077], [1.394, 6.51, 7.539], [8.62, 4.161, 5.282], [0.527, 6.888, 11.145], [8.257, 10.079, 8.822], [5.277, 7.773, 5.754], [3.845, 8.242, 6.322], [9.301, 0.424, 6.72], [5.123, 8.385, 10.156], [4.896, 7.31, 9.032], [1.675, 0.043, 8.908], [8.517, 4.153, 8.41], [9.757, 8.275, 7.453], [2.667, 0.768, 7.871], [8.645, 10.014, 10.404], [6.385, 1.356, 11.29], [7.806, 0.555, 11.301], [6.628, 7.547, 6.608], [4.414, 5.867, 9.677], [1.096, 9.949, 11.565], [1.228, 3.901, 12.836], [7.755, 7.988, 12.265], [4.367, 3.67, 6.325], [4.986, 9.156, 11.541], [10.144, 10.308, 10.925], [2.251, 6.096, 13.724], [7.587, 4.958, 11.299], [8.296, 3.99, 12.392], [2.022, 5.938, 6.157], [6.277, 7.185, 8.175], [8.299, 8.499, 10.838], [3.202, 4.806, 6.19], [3.911, 0.792, 6.86], [8.727, 9.536, 7.371], [6.432, 2.086, 9.803], [3.847, 7.892, 7.926], [1.241, 6.59, 15.0], [3.892, 2.138, 5.902], [4.679, 3.568, 7.914], [0.535, 7.675, 8.26], [0.061, 2.708, 6.451], [6.213, 2.108, 12.671], [7.195, 4.681, 5.952], [7.486, 8.92, 6.54], [1.434, 8.998, 8.504], [0.747, 5.16, 5.44], [8.614, 8.372, 13.526], [3.81, 9.864, 6.079], [10.483, 7.092, 9.649], [2.043, 6.258, 16.334], [6.261, 8.679, 12.503], [1.387, 10.46, 13.038], [7.202, 4.192, 7.49], [10.064, 4.243, 6.102], [7.368, 6.418, 12.003], [4.546, 4.513, 10.623], [5.148, 2.332, 8.843], [7.341, 6.294, 5.891], [0.371, 0.977, 8.706], [2.226, 5.096, 12.402], [2.144, 0.029, 10.446], [2.702, 7.331, 5.567], [9.688, 4.899, 7.553], [8.979, 2.593, 8.527], [5.714, 4.137, 5.474], [10.035, 6.145, 12.156], [1.815, 5.889, 11.062], [8.327, 4.859, 9.851], [9.943, 1.676, 7.575], [1.099, 8.305, 11.706], [5.21, 1.019, 7.856], [5.184, 0.234, 11.235], [10.418, 0.821, 23.463], [7.077, 1.296, 15.3], [10.542, 4.664, 19.794], [1.669, 3.215, 21.448], [3.422, 4.632, 21.929], [1.669, 1.969, 23.035], [8.675, 7.214, 23.038], [3.634, 7.705, 16.985], [6.921, 4.633, 21.928], [9.484, 0.355, 18.129], [5.17, 9.061, 17.397], [9.826, 3.141, 16.867], [10.412, 1.227, 16.529], [7.174, 8.573, 17.406], [0.745, 8.089, 14.767], [8.68, 8.463, 21.456], [2.682, 7.034, 18.714], [1.671, 5.742, 21.648], [10.422, 9.878, 21.941], [1.672, 8.464, 21.455], [1.412, 3.026, 19.382], [2.367, 9.37, 17.524], [10.425, 8.51, 23.418], [3.42, 8.512, 23.411], [8.67, 1.967, 23.033], [3.419, 3.264, 23.404], [7.443, 10.427, 18.262], [5.282, 3.492, 19.431], [10.42, 3.263, 23.409], [5.17, 0.494, 21.645], [8.303, 2.243, 17.716], [7.301, 7.23, 15.838], [4.892, 6.112, 16.684], [3.424, 4.188, 19.619], [6.803, 5.379, 16.744], [9.936, 4.521, 13.441], [5.172, 5.746, 21.64], [4.545, 1.207, 16.453], [6.918, 3.263, 23.399], [2.63, 1.869, 18.305], [3.418, 9.88, 21.938], [8.874, 5.87, 19.318], [3.425, 6.069, 23.457], [5.326, 1.529, 18.989], [8.672, 0.49, 21.649], [7.383, 7.022, 18.535], [3.218, 9.82, 19.861], [10.467, 9.821, 19.576], [3.42, 0.824, 23.46], [8.739, 4.922, 17.48], [1.668, 0.492, 21.65], [5.168, 3.22, 21.445], [6.92, 9.881, 21.937], [9.005, 9.211, 16.635], [6.922, 6.07, 23.456], [6.922, 4.627, 19.795], [8.676, 3.214, 21.447], [8.673, 5.743, 21.645], [1.59, 8.601, 19.32], [3.749, 0.287, 18.177], [5.169, 1.97, 23.029], [5.173, 7.216, 23.035], [10.421, 6.068, 23.461], [10.422, 4.63, 21.933], [1.086, 3.966, 17.499], [1.672, 7.215, 23.04], [9.36, 3.162, 14.81], [6.923, 8.512, 23.409], [10.382, 7.121, 18.861], [5.171, 8.468, 21.453], [6.918, 0.823, 23.458], [6.512, 1.563, 17.222], [10.382, 1.953, 19.029], [7.279, 2.941, 14.112], [5.178, 6.528, 13.941], [1.226, 5.826, 18.229], [2.271, 8.768, 13.706], [9.204, 7.706, 15.27], [9.586, 0.285, 14.391], [10.309, 5.769, 14.972], [6.702, 4.601, 14.963], [3.395, 3.63, 16.395], [3.73, 8.82, 12.411], [5.858, 3.588, 17.425], [6.075, 4.49, 11.084], [4.995, 0.146, 14.306], [4.156, 3.016, 10.081], [3.762, 4.688, 12.077]]}, "run_times": ["melt and quench of 2 cells with the learned potential PET-MAD, 64 runs (160 atoms): 2,010 to 4,848 s each on 4 vCPUs (AMD EPYC, Intel Xeon).", "r²SCAN relaxation, 128 runs (160 atoms): 110 to 1,041 s each on 16 vCPUs (AMD EPYC, Intel Xeon).", "HSE06 single point, 4 runs (160 atoms): 398 to 559 s each on 16 vCPUs (AMD EPYC)."]}